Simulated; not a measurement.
{"formula": "Ag2RhF8", "space_group": "C2/m", "property": "electric field gradients and quadrupole couplings", "method": {"name": "r²SCAN", "program": "dft", "known_error": "In our tests on 74 crystals, none a known magnet or with a U, 83 quadrupole couplings lay typically 10% from the measured ones, but small ones can be far off, and in four salts with nearly degenerate d orbitals Fe's Mössbauer splittings were mostly 1.6 to 3 times too large."}, "notes": ["The gradients are for atoms at rest. Vzz is the tensor's principal value of largest size. A site's number counts its element's sites in the structure's order.", "The gradients are those of the magnetic state, whose order, uneven filling of the orbitals or slight distortion can give a site a gradient or an asymmetry that the structure's symmetry forbids. Where it makes a site's atoms differ, the largest is given.", "The remaining notes are on the crystal's structure and ground state.", "r²SCAN can choose the wrong magnetic order, or give one to a crystal that really has none."], "caution": "Some of these results are doubtful; see the notes after them.", "values": {"sites": {"Ag": {"Vzz_1e21_V_per_m2": -14.2, "asymmetry": 0.99}, "Rh": {"Vzz_1e21_V_per_m2": -16.2, "asymmetry": 0.69}, "F1": {"Vzz_1e21_V_per_m2": 17.4, "asymmetry": 0.75}, "F2": {"Vzz_1e21_V_per_m2": -12.8, "asymmetry": 0.43}, "F3": {"Vzz_1e21_V_per_m2": 17.9, "asymmetry": 0.47}}}, "structure": {"cell": {"a": 9.084, "b": 7.367, "c": 4.537, "beta": 85.44}, "sites": [["Ag", "4i", 0.3629, 0, 0.2609], ["Rh", "2a", 0, 0, 0], ["F", "4i", 0.1331, 0, 0.311], ["F", "4i", 0.4067, 0, 0.7509], ["F", "8j", 0.1215, 0.1823, 0.8142]], "relaxed_in": "r²SCAN", "starting_structure": "a calculated one from the Alexandria database"}, "ground_state": {"method": "r²SCAN", "program": "dft", "energy_above_hull_meV_per_atom": 43, "magnetic_order": "antiferromagnetic"}, "notes_on_the_results": {"notes": ["By Löwdin's projections, Ag's d orbitals hold 9.40 electrons, and dxy + dx²−y² − (dxz + dyz)/2 − dz² is −0.38, with z along the axis of Vzz. These counts move charge from anions to cations, so they compare only between sites with like neighbours, and to about 0.03 electron. A positive imbalance makes Vzz more positive, but uneven p orbitals, which aren't counted, often outweigh it.", "Where the asymmetry is near 1, Vzz's sign and axis say little.", "The remaining notes are on the crystal's structure and ground state.", "Without a U, the gap in r²SCAN of a compound with moments on an open d shell can be several times too narrow.", "The ground state leaves out spin–orbit coupling, which is strong on Rh, and can change or remove the moments, and with them the order and any gap."]}, "run_times": {"this_property": ["r²SCAN single point with electric field gradients (22 atoms, 294 k-points, spin-polarised): 58 s on 16 vCPUs (AMD EPYC).", "r²SCAN single point (22 atoms, 294 k-points, spin-polarised): 67 s on 16 vCPUs (AMD EPYC).", "Together these used 33 vCPU-minutes."]}}